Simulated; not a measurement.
{"formula": "NaIrIn3", "space_group": "Cmmm", "property": "plasma frequency and Fermi velocity", "method": {"name": "r²SCAN", "program": "The DFT code and BoltzTraP2 26.3.1", "known_error": "In our tests on 28 metals, its plasma frequencies missed the measured ones by 13% in the median and were mostly too high, most of all in the magnets Fe and FeSn, at 1.7 and 2.6 times the measured."}, "notes": ["BoltzTraP2 interpolated the bands from 1088 irreducible k-points. The sums over the Fermi surface are at 300 K, without spin–orbit coupling. The plasma frequency is Drude's, unscreened. All electrons are taken to have one mean free path λ, which isn't calculated. Correlations that make electrons heavier are left out."], "structure": {"cell": {"a": 8.618, "b": 12.668, "c": 4.114}, "sites": [["Na", "4i", 0, 0.2926, 0], ["Ir", "4g", 0.3024, 0, 0], ["In", "2a", 0, 0, 0], ["In", "2c", 0.5, 0, 0.5], ["In", "8q", 0.1973, 0.1366, 0.5]], "relaxed_in": "r²SCAN", "starting_structure": "a calculated one from the Alexandria database"}, "values": {"plasma_frequency_eV": 3.92, "rms_fermi_velocity_1e5_m_per_s": 6.01, "resistivity_times_mean_free_path_1e-16_ohm_m2": 20.3, "lowest_plasma_frequency_eV": 3.16, "highest_plasma_frequency_eV": 4.61, "resistivity_times_mean_free_path_along_best_axis_1e-16_ohm_m2": 15.3, "resistivity_times_mean_free_path_along_worst_axis_1e-16_ohm_m2": 29.2}, "ground_state": {"method": "r²SCAN", "program": "dft", "energy_above_hull_meV_per_atom": 22, "magnetic_order": "none"}, "notes_on_the_results": {"notes": ["The plasma frequency is 4.61 eV along c, 3.85 along a and 3.16 along b, with a root mean square of 3.92. On their own k-mesh, these sums have 0.37 states per eV and atom at the Fermi level.", "The resistivity times λ is 15.3 × 10⁻¹⁶ Ω m² along c, 20.6 along a and 29.2 along b, with a harmonic mean of 20.3."]}, "run_times": {"this_property": ["r²SCAN single point with band energies, 7 runs (10 atoms, 224 k-points): from 9 s (bands at 65 k-points) to 41 s (bands at 1,088 k-points) on 16 vCPUs (Intel Xeon), summing to 3.1 min.", "BoltzTraP2, band interpolation and Boltzmann transport, 4 runs (10 atoms, 5 bands): from 6 s (65 irreducible k-points) to 13 s (1,088 irreducible k-points) on 4 vCPUs (AMD EPYC), summing to 35 s.", "Together these used 51 vCPU-minutes."]}}